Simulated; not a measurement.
{"formula": "Ti4WBi2", "space_group": "I4/mcm", "property": "electric field gradients and quadrupole couplings", "method": {"name": "r²SCAN", "program": "dft", "known_error": "In our tests on 74 crystals, none a known magnet or with a U, 83 quadrupole couplings lay typically 10% from the measured ones, but small ones can be far off, and in four salts with nearly degenerate d orbitals Fe's Mössbauer splittings were mostly 1.6 to 3 times too large."}, "notes": ["The gradients are for atoms at rest. Vzz is the tensor's principal value of largest size. A coupling is the size of eQVzz/h, for the isotope's tabulated quadrupole moment Q (Stone, IAEA, INDC(NDS)-0833, 2021, and for Bi arXiv:2503.19488). The gradients are calculated with harder PAW data than usual, which can change the gradients at elements other than Bi by about a tenth.", "Spin–orbit coupling is left out, which can move the gradients at and beside W and Bi. In our tests it moved some heavy elements' by next to nothing, and Bi's in Bi₂Se₃ by over half.", "The gradients are those of the magnetic state, whose order, uneven filling of the orbitals or slight distortion can give a site a gradient or an asymmetry that the structure's symmetry forbids. Where it makes a site's atoms differ, the largest is given. An NQR line leaves out the hyperfine field of that order, which would split it."], "caution": "Some of these results are doubtful; see the notes after them.", "values": {"sites": {"Ti": {"Vzz_1e21_V_per_m2": 2.34, "asymmetry": 0.55, "isotope": "49Ti", "quadrupole_coupling_size_MHz": 14.0, "highest_NQR_line_MHz": 2.9}, "W": {"Vzz_1e21_V_per_m2": 1.44, "asymmetry": 0.0}, "Bi": {"Vzz_1e21_V_per_m2": 25.6, "asymmetry": 0.69, "Vzz_axis": "along c", "isotope": "209Bi", "quadrupole_coupling_size_MHz": 261, "highest_NQR_line_MHz": 41.8}}}, "structure": {"cell": {"a": 10.63, "c": 5.22}, "sites": [["Ti", "16k", 0.0844, 0.203, 0], ["W", "4a", 0, 0, 0.25], ["Bi", "8h", 0.1414, 0.6414, 0]], "relaxed_in": "r²SCAN", "starting_structure": "a calculated one, made by putting other elements into a structure from the Materials Project or the Crystallography Open Database and relaxing it with the learned potential PET-OMat"}, "ground_state": {"method": "r²SCAN", "program": "dft", "energy_above_hull_meV_per_atom": 73, "magnetic_order": "antiferromagnetic", "kind_of_order_is_decided_in_this_method": false}, "notes_on_the_results": {"notes": ["By Löwdin's projections, Bi's p orbital along the axis of Vzz holds 1.26 electrons, and the two across it 1.29 each on average. These counts move charge from anions to cations, so they compare only between sites with like neighbours, and to about 0.03 electron. In our tests an imbalance of under 0.2 electron followed the gradient poorly.", "At Ti and W, a coarser mesh of k-points may change the gradient by up to a quarter, or by 0.04 × 10²¹ V/m² where it is small.", "The remaining notes are on the crystal's structure and ground state.", "The magnetic order is undecided, since the lowest states are too close to rank with confidence. Only some starts reach its moments, and DFT often gives such a metal moments that the real one lacks, so this one's may not be real."]}, "run_times": {"this_property": ["r²SCAN single point with electric field gradients, 2 runs (14 atoms, spin-polarised, 800 eV cutoff): 3.1 min (320 k-points) and 5.8 min (648 k-points) on 16 vCPUs (AMD EPYC).", "r²SCAN single point (14 atoms, 320 k-points, spin-polarised): 87 s on 16 vCPUs (AMD EPYC).", "Together these used 2.8 vCPU-hours."]}}